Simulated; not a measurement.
{"subject": "Diffusion of one Cr adatom on Si(100)-(2×1), with one H on each dimer atom", "series": ["Adatoms on Si(100)-(2×1), with one H on each dimer atom, in which the adatom changes"], "substrate": "The cell has H₂₄Si₅₆ and one adatom, in 10.87 × 10.87 Å at 90°, and is 25.8 Å high. The slab was cut from the bulk crystal, with 7 atomic layers and an H-capped back. The lowest 2 layers and their H are held. Its lattice constants are r²SCAN+rVV10's. This is the flat monohydride, whereas a wafer that was last cleaned in HF is rougher and richer in H. The clean slab was relaxed in each semilocal method, also from one random shake, which found nothing lower by over 0.02 eV.", "method": {"r²SCAN+rVV10": "Plane-wave PAW in the DFT code, with a cutoff of 510 eV (the middle of a smooth one), 2 × 2 k-points shifted off Γ, Gaussian smearing of 0.01 eV extrapolated to zero, and a dipole correction. Spin is collinear, with a free moment. Each site and saddle is converged to 0.03 eV/Å on DFT's own forces, and each saddle's DFT curvature along its path is negative or nearly zero, unless a doubt says otherwise. Forces had an SCF tolerance of 1e-6 eV an atom, which is looser than the default. Each energy had the default, and the program's search for lower electronic states.", "rev-vdW-DF2": "Converged in the same way in the same cell, with a cutoff of 510 eV. Its points began at r²SCAN+rVV10's, and it had no search of its own for other sites or paths.", "PBEsol": "Converged in the same way in the same cell, with a cutoff of 510 eV. Its points began at r²SCAN+rVV10's, and it had no search of its own for other sites or paths.", "HSE06+D3(BJ)": "Single points on r²SCAN+rVV10's structures, at 510 eV, with the search for lower electronic states. D3 has its published weights, under which its coefficients can jump along a path, so the barriers are HSE06's without it. Only each route's highest saddle was repeated.", "search": "The learned potential PET-OMat-S v1.0.0, corrected to this case's 60 r²SCAN+rVV10 points, proposed the structures. From 15 unlike places it found 4 sites and traced 4 paths between sites. Exchange with the surface's atoms isn't covered. Every energy here is DFT's, but which sites a saddle joins, and the stability of each point in other directions, rest on that corrected potential. Two uncorrected potentials also relaxed starts on and between the surface's caps. DFT tried 2 proposals of theirs, which gave no site under the lowest until then. Further rounds let routes stop at minima beneath the surface that lie above the lowest site, but DFT converged no lower route, so the sites and routes are the earlier rounds'.", "left_out": "The energies have no zero-point or thermal part, and no spin–orbit coupling. The cell is neutral, and the surface has no defects but those named."}, "known_errors": ["Against 87 measured barriers on flat faces, mostly of metals, r²SCAN+rVV10's median error is 26% (0.08 eV), more often too high than too low, which misses our mark of 20%. Between cases that share an adatom or a substrate and differ by over 0.1 eV, it has the right order in 169 of 186 pairs, with a mean error of 47% of the mean difference. The measurements have errors too, and those of different laboratories sometimes differ severalfold. Only 9 of them aren't on metals (Ge(001), Si(001), TiO2(110), graphene), and there the median error is 31% (0.09 eV), or 26% in PBEsol.", "Against 26 measured adsorption energies of metal atoms, nearly all on metals, r²SCAN+rVV10's median error is 26% (0.53 eV; always guessing the measured median gives 15%), and it binds too strongly in 21. That misses our mark of 10%.", "A harder search from other starts, begun on another potential, was made for 19 random cases of this sort (4 slower ones, on the less symmetric faces above all, had not ended, and may do worse). It changed 1 of 18 barriers by over 0.03 eV (+0.12 eV), and 3 more had a value in only one of the searches. Rearranged structures are only met by chance, and it met one over 0.1 eV below the usual search's lowest in 4 of those cases. In one its lowest site was 0.1 eV (3%) lower.", "Thicker or wider slabs of this sort weren't tried with an adatom."], "meanings": "An adsorption energy is from the clean slab and the free atom, and is negative where the atom binds. A barrier for hopping is the highest saddle on the lowest route that was found from the adatom's lowest site to a copy of it, less that site's energy. A structure counts as rearranged, and not as a site, if an atom of the slab has left its place, or if the adatom lies over 2 Å below where it would touch the slab from above (by covalent radii). Hydrogen isn't counted in that height, and at a site the hydrogens may have turned, and one may have left its atom, by up to 4.2 Å.", "doubts": ["Some of these results are doubtful; see the notes after them."], "energies_eV": {"barrier for hopping, in the easiest direction": {"r²SCAN+rVV10": 0.329, "rev-vdW-DF2": 0.515, "PBEsol": 0.797, "HSE06": 0.167}, "adsorption energy": {"r²SCAN+rVV10": -1.535, "rev-vdW-DF2": -1.686, "PBEsol": -2.274, "HSE06+D3(BJ)": -1.519}, "adsorption energy in a structure with a surface bond to H opened": {"r²SCAN+rVV10": -1.146, "rev-vdW-DF2": -1.324, "PBEsol": -1.609}, "adsorption energy in the rearranged structure": {"r²SCAN+rVV10": -1.607}}, "not_found": ["r²SCAN+rVV10 has no barrier for hopping in any other direction, as it didn't converge on a saddle at the top of the path."], "agreement_between_methods": ["The barrier for hopping spans 0.630 eV among these 4 methods, or 139% of their mean size.", "The adsorption energy spans 0.755 eV among these 4 methods, or 43% of their mean size.", "The adsorption energy in a structure with a surface bond to H opened spans 0.463 eV among these 3 methods, or 34% of their mean size.", "They agree on the sign of each energy that more than one of them gives."], "rates_per_second": {"about": "At 25, 100, 250 and 400 °C, for crossing one copy of that saddle from the site that its barrier counts from, by transition-state theory with no tunnelling or recrossing. Every method takes r²SCAN+rVV10's prefactors, which treat the adatom alone, on a held slab, as a quantum harmonic oscillator. The prefactors haven't been checked against measurements, and an error of 0.1 eV in a barrier changes a rate 49-fold at 25 °C and 5.6-fold at 400 °C.", "hopping, in the easiest direction": {"prefactor": "4.4e12, 4.4e12, 4.4e12, 4.3e12 (from vibrations of 3.3, 3.5 and 4.5 THz at the site, and 3.3 and 3.5 THz across the saddle)", "note": "The barrier is under 3 kT from 400 °C in HSE06. The motion is then no longer by separate hops, and the rate is only a scale.", "r²SCAN+rVV10": "1.2e7, 1.6e8, 3.0e9, 1.5e10", "rev-vdW-DF2": "8.7e3, 4.9e5, 4.8e7, 6.1e8", "PBEsol": "1.5e-1, 7.5e1, 9.2e4, 4.7e6", "HSE06": "6.6e9, 2.4e10, 1.1e11, 2.4e11", "fastest_over_slowest": "4.5e10, 3.2e8, 1.2e6, 5.2e4"}}, "routes_in_r²SCAN+rVV10": {"barrier for hopping, in the easiest direction": "The route runs along the dimer rows. On the corrected potential the route has 3 moves, of 1.7, 1.5 and 1.7 Å, and advances by (2.7, 2.7) Å."}, "sites_and_saddles_in_r²SCAN+rVV10": {"lowest site": {"nearest_neighbours_A": "2 Si at 2.55, 2 Si at 2.78, 4 Si at 2.83, 1 Si at 2.92", "height_over_the_clean_slab's_outermost_atom_A": -2.34, "most_displaced_atom_of_the_slab": "Si, by 0.11 Å", "adatom's_Bader_charge_e": 0.75, "adatom's_Hirshfeld_moment_muB": 4.03, "cell's_moment_muB": 5.0, "atoms_around_the_adatom_A": "Cr 0.00 0.00 0.00; Si 1.41 1.41 -1.58; Si -1.42 -1.42 -1.59; Si -1.85 1.85 0.93; Si 1.85 -1.85 0.93; Si 2.82 -0.05 -0.28; Si -0.05 2.82 -0.28; Si 0.04 -2.82 -0.28; Si -2.82 0.04 -0.28; Si 0.00 0.00 -2.92; H 1.49 -1.49 2.34; H -1.49 1.49 2.34"}, "saddle of the hop in the easiest direction": {"energy_over_the_lowest_site_eV": 0.329, "nearest_neighbours_A": "2 Si at 2.62, 1 Si at 2.93", "height_over_the_clean_slab's_outermost_atom_A": -0.95, "most_displaced_atom_of_the_slab": "H, by 0.03 Å", "adatom's_Bader_charge_e": 0.46, "adatom's_Hirshfeld_moment_muB": 4.78, "cell's_moment_muB": 6.0, "highest_filled_and_lowest_empty_level_at_the_sampled_k_points_from_the_vacuum_eV": {"r²SCAN+rVV10": [-3.95, -3.51], "HSE06+D3(BJ)": [-3.82, -3.29]}, "adatom's_rough_share_of_the_motion_along_the_path": 0.97, "atoms_around_the_adatom_A": "Cr 0.00 0.00 0.00; Si 1.44 -1.44 -1.66; Si -1.44 1.44 -1.66; Si 0.00 0.00 -2.93; H 0.14 -2.86 0.96; H -2.87 0.14 0.96; H 2.87 -0.14 0.96; H -0.14 2.87 0.96; Si 0.51 -3.24 -0.44; Si 3.24 -0.51 -0.44; Si -3.24 0.51 -0.44; Si -0.51 3.24 -0.44"}, "other site 1": {"energy_over_the_lowest_site_eV": 0.288, "nearest_neighbours_A": "1 H at 2.58, 1 H at 2.60, 1 Si at 2.65, 1 Si at 2.66, 1 Si at 2.92, 1 Si at 2.93, 1 Si at 2.94", "height_over_the_clean_slab's_outermost_atom_A": -1.04, "most_displaced_atom_of_the_slab": "H, by 0.04 Å", "adatom's_Bader_charge_e": 0.51, "adatom's_Hirshfeld_moment_muB": 4.7, "cell's_moment_muB": 6.0, "highest_filled_and_lowest_empty_level_at_the_sampled_k_points_from_the_vacuum_eV": {"r²SCAN+rVV10": [-3.82, -3.49]}, "atoms_around_the_adatom_A": "Cr 0.00 0.00 0.00; H 0.64 -2.28 1.02; H -2.30 0.64 1.03; Si 1.96 -0.88 -1.55; Si -0.89 1.97 -1.55; Si 1.04 -2.71 -0.37; Si -2.72 1.05 -0.36; Si 0.54 0.54 -2.84; H 3.41 0.40 1.06; H 0.40 3.42 1.06; Si 3.77 0.03 -0.34; Si 0.02 3.78 -0.34; Si -0.76 -3.62 -1.58; Si -3.63 -0.75 -1.58; Si -2.18 -2.18 -2.82"}, "rearranged structure": {"energy_over_the_lowest_site_eV": -0.071, "place": "beneath the surface", "nearest_neighbours_A": "1 Si at 2.42, 2 Si at 2.45, 1 Si at 2.47, 2 Si at 2.67, 1 Si at 2.68, 1 Si at 2.78, 2 Si at 2.80", "height_over_the_clean_slab's_outermost_atom_A": -5.27, "most_displaced_atom_of_the_slab": "Si, by 0.14 Å", "adatom's_Hirshfeld_moment_muB": 3.19, "cell's_moment_muB": 4.0, "highest_filled_and_lowest_empty_level_at_the_sampled_k_points_from_the_vacuum_eV": {"r²SCAN+rVV10": [-3.88, -3.67]}, "atoms_around_the_adatom_A": "Cr 0.00 0.00 0.00; Si 1.49 -1.49 1.19; Si -1.36 -1.43 -1.44; Si 1.43 1.36 -1.44; Si -1.38 1.37 1.52; Si -2.67 -0.01 0.02; Si 0.01 2.67 0.02; Si 0.12 -0.12 2.67; Si 0.05 -0.05 -2.78; Si 0.06 -2.80 -0.14; Si 2.80 -0.06 -0.14"}, "structure with a surface bond to H opened": {"found": "Apart from the search, by a relaxation that began with the atom inside such a bond. Here one Si–H bond has gone from 1.49 to 3.47 Å, with that H 1.65 Å from the adatom. Any other method relaxed this structure.", "nearest_neighbours_A": "1 H at 1.65, 1 H at 1.94, 1 Si at 2.42, 1 Si at 2.58, 1 Si at 2.66", "height_over_the_clean_slab's_outermost_atom_A": -0.0, "most_displaced_atom_of_the_slab": "H, by 2.34 Å, with its neighbours 1 Cr at 1.65 Å", "adatom's_Hirshfeld_moment_muB": 3.81, "atoms_around_the_adatom_A": "Cr 0.00 0.00 0.00; H 0.01 0.35 1.61; H -1.23 -1.50 -0.05; Si 1.87 0.85 -1.27; Si -0.83 -1.94 -1.49; Si 0.12 -0.08 -2.66; Si 3.56 -0.88 -1.38; Si 0.87 -3.64 -1.40; H 1.19 -3.98 0.02; H 3.98 -1.30 -0.01"}}, "clean_surface": {"band_edges_on_a_Γ_centred_2x2_mesh_from_the_vacuum_eV": {"r²SCAN+rVV10": [-5.19, -3.77], "HSE06+D3(BJ)": [-5.43, -3.59]}, "the_same_at_the_k_points_of_the_adatom's_runs,_which_can_miss_the_edges": {"r²SCAN+rVV10": [-5.24, -3.56], "HSE06+D3(BJ)": [-5.49, -3.37]}}, "free_atom": {"moment_muB": {"r²SCAN+rVV10": 6.0, "rev-vdW-DF2": 6.0, "PBEsol": 6.0, "HSE06+D3(BJ)": 6.0}}, "notes_on_the_results": {"doubts": ["The search's lowest site opens no bond of the surface's caps. A separate start, with the atom inside one of the surface's bonds to H, ended with one Si–H bond open, 0.39 eV higher in r²SCAN+rVV10. That is only a local minimum, and other such structures, which can be far lower, weren't sought.", "The search met a structure in which the atom has gone beneath the surface, or displaced or reacted with its atoms, and which is 0.07 eV lower in r²SCAN+rVV10. So any barriers are those of a metastable adatom, and the barrier to that structure, which wasn't calculated, may be lower.", "At the lowest site the atom lies within the top layers, with six or more of their atoms around it, so it is no ordinary adatom.", "In r²SCAN+rVV10 the lowest site has partly filled or nearly touching levels, so the energy and moment there may depend on the cell and the k-mesh, and no polaron was sought.", "In HSE06+D3(BJ) the lowest site has partly filled or nearly touching levels, so the energy and moment there may depend on the cell and the k-mesh, and no polaron was sought.", "In rev-vdW-DF2 and PBEsol the spin differs between a site and its saddle. The barrier assumes that it changes freely, and a crossing of the two states elsewhere on the path could lie higher."]}, "run_times": ["r²SCAN+rVV10 relaxation of a clean slab (80 atoms): 49 s on 16 vCPUs (AMD EPYC).", "search for sites and paths on the learned potential PET-OMat-S v1.0.0 (81 atoms): 181 s on 8 vCPUs (AMD EPYC).", "r²SCAN+rVV10 single points that steer the search in the DFT code, 13 runs (81 atoms): 53 to 221 s each on 16 vCPUs (AMD EPYC, AMD EPYC 9755, Intel Xeon, Intel Xeon 6975P-C).", "search for sites and paths on the learned potential PET-OMat-S v1.0.0, corrected to the DFT points so far, 7 runs (81 atoms): 129 to 355 s each on 8 vCPUs (AMD EPYC).", "r²SCAN+rVV10 points that settle a minimum, and its search for lower states, in the DFT code, 4 runs (81 atoms): 146 to 396 s each on 16 vCPUs (AMD EPYC, Intel Xeon).", "r²SCAN+rVV10 points that settle a saddle, and its search for lower states, in the DFT code, 4 runs (81 atoms): 192 to 1,628 s each on 16 vCPUs (AMD EPYC, Intel Xeon).", "search for sites between the caps, on the learned potential PET-OMat-S v1.0.0 (81 atoms): 37 s on 16 vCPUs (Intel Xeon).", "search for sites between the caps, on the learned potential PET-MAD-S v1.6.0 (81 atoms): 153 s on 16 vCPUs (AMD EPYC).", "r²SCAN+rVV10 single point of a clean slab, with the search for lower states, in the DFT code (80 atoms): 44 s on 16 vCPUs (AMD EPYC).", "r²SCAN+rVV10 states of a free atom in the DFT code (1 atoms): 31 s on 8 vCPUs (AMD EPYC).", "r²SCAN+rVV10 single point of a clean slab, for its band edges, in the DFT code (80 atoms): 6 s on one H200.", "r²SCAN+rVV10 points that settle a minimum, and its search for lower states, in the DFT code, 2 runs (81 atoms): 36 to 47 s each on one H100.", "rev-vdW-DF2 relaxation of a clean slab, 2 runs (80 atoms): 25 to 51 s each on 16 vCPUs (AMD EPYC).", "rev-vdW-DF2 points that settle a minimum, and its search for lower states, in the DFT code (81 atoms): 30 s on one H100.", "PBEsol relaxation of a clean slab, 2 runs (80 atoms): 16 to 35 s each on 16 vCPUs (AMD EPYC).", "PBEsol points that settle a minimum, and its search for lower states, in the DFT code (81 atoms): 25 s on one H100.", "r²SCAN+rVV10 single points for the adatom's vibrations in the DFT code, 2 runs (81 atoms): 205 to 247 s each on 16 vCPUs (Intel Xeon 6975P-C).", "rev-vdW-DF2 single point of a clean slab, with the search for lower states, in the DFT code (80 atoms): 38 s on 16 vCPUs (AMD EPYC).", "rev-vdW-DF2 states of a free atom in the DFT code (1 atoms): 26 s on 8 vCPUs (AMD EPYC).", "rev-vdW-DF2 points that settle a minimum, and its search for lower states, in the DFT code, 2 runs (81 atoms): 318 to 378 s each on 16 vCPUs (AMD EPYC).", "rev-vdW-DF2 points that settle a saddle, and its search for lower states, in the DFT code, 2 runs (81 atoms): 135 to 205 s each on 16 vCPUs (AMD EPYC).", "PBEsol single point of a clean slab, with the search for lower states, in the DFT code (80 atoms): 31 s on 16 vCPUs (AMD EPYC).", "PBEsol states of a free atom in the DFT code (1 atoms): 13 s on 8 vCPUs (AMD EPYC).", "PBEsol points that settle a minimum, and its search for lower states, in the DFT code, 2 runs (81 atoms): 427 to 632 s each on 16 vCPUs (Intel Xeon).", "PBEsol points that settle a saddle, and its search for lower states, in the DFT code, 2 runs (81 atoms): 140 to 151 s each on 16 vCPUs (AMD EPYC).", "HSE06+D3(BJ) single point of a clean slab, with the search for lower states, in the DFT code (80 atoms): 23 s on one H200.", "HSE06+D3(BJ) states of a free atom in the DFT code (1 atoms): 27 s on 8 vCPUs (AMD EPYC).", "HSE06+D3(BJ) single point of a clean slab, for its band edges, in the DFT code (80 atoms): 9 s on one H200.", "HSE06+D3(BJ) single points, with the search for lower states, in the DFT code (81 atoms): 55 s on one H100."]}